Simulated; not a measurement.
{"formula": "Sc5PdAl4", "space_group": "P4/mmm", "property": "Bader charges", "method": {"name": "r²SCAN, with Bader's analysis of the density", "program": "our DFT code", "known_error": "In our tests on over 100 crystals, our DFT code's and VASP's mean charges of an element differed by 0.01 e in the median, and by about 0.3 e at most, in perchlorates, where our DFT code's match a calculation with all the electrons."}, "notes": ["Sites are numbered by element in the order of the structure's list, and are given only where an element's atoms differ by 0.05 e or more.", "A Bader charge is not an oxidation state: in a salt it's usually smaller, and in an alloy it also counts how the atoms share the space.", "Our own script averages the atoms' charges, and gives any maximum of the density on a bond between two like atoms of a non-metal or metalloid to those atoms.", "Electrons between the atoms, as in an electride, count as an atom's unless the density has a maximum there."], "structure": {"cell": {"a": 3.369, "c": 16.683}, "sites": [["Sc", "1a", 0, 0, 0], ["Sc", "2g", 0, 0, 0.202], ["Sc", "2g", 0, 0, 0.4056], ["Pd", "1d", 0.5, 0.5, 0.5], ["Al", "2h", 0.5, 0.5, 0.1009], ["Al", "2h", 0.5, 0.5, 0.3032]], "relaxed_in": "r²SCAN", "starting_structure": "a calculated one from the Alexandria database"}, "values": {"mean_charges_e": {"Sc": 1.36, "Pd": -1.76, "Al": -1.26}, "charges_of_unlike_sites_e": {"Sc1": 1.28, "Sc2": 1.29, "Sc3": 1.47, "Al1": -1.28, "Al2": -1.23}, "mean_basin_volumes_Å3": {"Sc": 12.2, "Pd": 26.0, "Al": 25.6}}, "ground_state": {"method": "r²SCAN", "program": "our DFT code", "energy_above_hull_meV_per_atom": 19, "magnetic_order": "none"}, "run_times": {"this_property": ["Our DFT code, r²SCAN single point with Bader charges (10 atoms, 484 k-points): 20 s on 4 vCPUs (AMD EPYC)."]}}